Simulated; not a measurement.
{"material": "amorphous SiO₂/largely crystalline HfO₂ with an oxide layer of 50% Gd and 50% Ge", "family": "dipole layers between amorphous silica and largely crystalline hafnia", "design": {"dopant": "Ge", "codopant": "Gd", "share": 50}, "added_cations_1e14_per_cm2": {"Gd": 3.63, "Ge": 3.63}, "method": "Learned potentials made this structure. NEP89 quenched the two films, and PET-MAD relaxed them, and then, with every mass set to 25 u, melted the middle of the stack at 5000 K, held it at 3200 K for 4.5 ps, cooled it to 1400 K in 9 ps and then to 100 K, and relaxed it. r²SCAN in VASP at 420 eV (PAW, Γ point, dipole correction) then relaxed it for up to 12 steps, towards 0.12 eV/Å. Atoms tagged 0 stayed where the potentials put them, and those tagged 2 moved as one body. A threshold shift is the vacuum step of a blank, which is the same stack with a layer of HfO₂, less this stack's. The learned potential is poor for open 4f shells, so it melted Y in place of Gd, and only the DFT relaxation tells the two apart. There Gd is trivalent, with its 4f electrons held in the core, so their levels are left out of the gap. Our DFT code has no PAW file of Eu, Gd or Yb with 4f in the core, so VASP calculated these cells. The undoped ones are our DFT code's.", "check_against_measurements": "This method missed its check: for six elements, differences between mean shifts were 0.32 V off, where 0.25 was allowed and predicting no change gives 0.44. That supports a large change's direction, and not its size. The other quantities are unchecked. Measured with Gd alone, in other stacks: about −0.35 V from a cap of unknown dose, though +0.11 V without the gate's silicon overlayer (Caraveo-Frescas et al., Applied Physics Letters, 2012). No measured shift was compared for Ge.", "limits": "There is no silicon channel, gate metal or fixed charge, and the layer was put at the interface by hand. The potentials have no explicit long-range electrostatics. PET-MAD's energies favour large dipoles more than r²SCAN's do, so it probably exaggerates differences between layers. The slab's free faces can set its gap. The melt's height is fixed by an assumed volume for each oxide, which the added thickness mostly repeats.", "note": "This is one small glass. Its step scatters from glass to glass by 0.6 to 1.2 V, depending on the layer, so only the mean of many is a prediction. A state's shares are of its weight inside VASP's PAW spheres, and another division would give other shares.", "zero_of_the_shifts": "The blank only adds HfO₂ to HfO₂, which should shift nothing, yet its vacuum step lies 0.26 ± 0.05 V from that of the stack with no layer, for an unknown cause. So the zero of these shifts is unsure by about that much, and those from the blank were mostly more negative than the measured ones.", "threshold_shift_of_all_cells_V": {"mean": -0.28, "standard_error": 0.069, "cells": 125, "mean_from_the_stack_with_no_layer": -0.024}, "r2SCAN": {"vacuum_step_hafnia_less_silica_eV": -0.799, "slab_gap_eV": 4.007, "highest_filled_state_shares": {"Si": 0.01, "O": 0.91, "Hf": 0.02, "Ge": 0.0, "Gd": 0.06}, "lowest_empty_state_shares": {"Si": 0.04, "O": 0.36, "Hf": 0.42, "Ge": 0.1, "Gd": 0.08}, "threshold_shift_V": -1.133, "largest_force_left_eV_per_angstrom": 0.076, "dopants": {"Gd": {"effective_coordination_number": 4.83, "oxygen_bond_angstrom": 2.275, "share_of_its_oxygens_on_Si": 0.35, "share_of_its_oxygens_on_Hf": 0.59}, "Ge": {"effective_coordination_number": 4.21, "oxygen_bond_angstrom": 1.785, "share_of_its_oxygens_on_Si": 0.29, "share_of_its_oxygens_on_Hf": 0.71}}, "Si_O_Si_bridges": 42, "oxygens_on_one_Si": 12, "O_O_bonds": 0}, "structure_from_the_learned_potentials": {"cell_angstrom": [10.5, 10.5, 29.0], "elements": "Si O O O O Si Si O O O Si O Si O O Si Si O Si Si O O O O O O O Si O O Si O O O O O O O Si O Si Si O O Si O Si O O O O Si O O O O Si O O O Si O O Si O O Si O O Si Si Si O Hf Hf O O O O O O O O Hf O Hf O O O O O Hf O Hf O Hf O O O O O Hf Hf O O Hf Hf O O O O O Hf Hf O O O O Hf Hf O O O O Hf Hf O O O O Hf Hf O O Hf Hf O Hf Hf O O O Hf O O O Ge O O Gd O Ge O O Gd O Ge Ge O O O O O O Gd Gd", "tags": "0000010110110111001010101011001011000011011001010110110111100001101001002212221211111122212121211221211122121112221111221221121112222221122122111111111111111111111111", "positions_angstrom": [[2.89, 8.423, 5.69], [7.888, 6.806, 6.038], [8.286, 2.009, 7.016], [9.665, 8.575, 5.542], [4.387, 8.602, 5.114], [9.814, 10.218, 14.652], [6.776, 9.222, 8.571], [4.31, 3.57, 9.62], [10.482, 3.88, 12.155], [8.072, 8.752, 7.707], [3.207, 0.72, 11.288], [0.087, 5.586, 10.175], [1.938, 3.24, 6.757], [7.758, 10.494, 9.314], [8.451, 4.18, 10.536], [8.972, 5.573, 9.854], [1.843, 8.073, 8.231], [3.144, 2.26, 6.277], [7.024, 6.731, 11.813], [1.388, 6.0, 6.231], [6.066, 2.01, 10.646], [4.971, 0.527, 5.524], [4.205, 9.976, 11.071], [1.742, 9.541, 5.332], [5.881, 3.274, 13.119], [8.966, 5.626, 8.226], [8.21, 6.785, 10.616], [9.068, 3.156, 11.647], [0.643, 9.047, 7.689], [0.4, 2.81, 6.452], [9.279, 0.597, 9.688], [2.182, 4.626, 5.994], [3.851, 7.531, 11.449], [6.522, 2.078, 15.509], [7.006, 9.18, 5.279], [5.868, 2.868, 5.969], [1.496, 6.551, 7.763], [10.315, 5.756, 5.934], [2.236, 7.532, 11.334], [5.834, 8.475, 9.634], [8.16, 8.385, 6.113], [5.705, 1.876, 12.304], [6.202, 0.606, 13.137], [10.125, 0.452, 6.062], [8.85, 5.644, 6.602], [2.789, 1.428, 9.887], [0.329, 9.528, 6.152], [1.98, 8.037, 9.816], [4.987, 1.571, 8.028], [9.222, 1.757, 10.835], [1.918, 6.012, 11.885], [9.874, 1.693, 7.034], [10.231, 9.928, 10.334], [4.01, 1.783, 12.232], [2.157, 7.042, 5.254], [5.906, 5.693, 11.345], [5.064, 8.576, 11.07], [2.161, 3.804, 10.884], [7.595, 6.476, 13.281], [5.635, 9.435, 7.444], [4.702, 1.822, 6.435], [6.578, 3.609, 8.33], [3.113, 8.473, 7.306], [0.96, 4.826, 11.286], [1.823, 0.53, 12.15], [1.97, 3.516, 8.341], [2.783, 3.032, 9.62], [10.328, 1.296, 8.518], [8.047, 4.34, 6.138], [5.585, 2.632, 9.196], [7.188, 3.207, 6.86], [5.518, 9.542, 5.831], [3.508, 2.172, 22.058], [0.007, 0.701, 23.451], [3.753, 10.033, 19.756], [7.003, 2.171, 22.063], [5.252, 4.659, 23.828], [5.258, 7.1, 23.879], [4.344, 9.146, 17.888], [5.259, 9.908, 23.824], [8.845, 5.962, 19.57], [1.308, 8.447, 12.269], [0.666, 1.277, 19.147], [3.716, 4.789, 19.709], [8.398, 0.151, 15.345], [10.281, 4.546, 19.796], [0.004, 4.699, 21.871], [0.002, 7.423, 22.066], [0.013, 9.95, 21.867], [9.278, 6.644, 17.092], [1.76, 9.906, 23.822], [1.83, 2.568, 18.095], [3.505, 4.7, 21.872], [5.072, 7.254, 18.3], [0.005, 2.174, 22.065], [6.893, 9.986, 19.292], [2.985, 3.788, 13.961], [3.506, 7.42, 22.068], [8.753, 4.659, 23.827], [1.205, 5.963, 15.9], [7.01, 7.419, 22.06], [10.465, 10.071, 19.714], [7.957, 1.657, 17.123], [1.772, 3.809, 20.101], [1.76, 1.847, 23.874], [3.508, 0.701, 23.449], [6.298, 6.545, 14.884], [8.752, 7.103, 23.886], [6.541, 0.193, 17.264], [2.116, 8.937, 16.435], [8.816, 3.384, 20.281], [3.512, 9.945, 21.868], [7.006, 5.953, 23.455], [8.754, 3.289, 22.353], [5.362, 0.643, 19.792], [5.241, 3.421, 20.27], [0.6, 0.633, 14.909], [10.078, 8.664, 15.073], [7.005, 0.703, 23.454], [8.755, 8.539, 22.351], [6.288, 8.239, 12.039], [1.753, 4.655, 23.827], [8.76, 9.912, 23.819], [4.614, 5.938, 14.118], [6.3, 10.458, 15.118], [1.755, 8.536, 22.351], [4.062, 0.323, 15.348], [1.788, 9.232, 20.162], [3.29, 6.529, 18.917], [5.253, 1.852, 23.881], [5.255, 3.291, 22.353], [5.259, 8.537, 22.352], [1.749, 7.098, 23.88], [7.006, 9.949, 21.87], [0.001, 5.951, 23.456], [6.958, 4.242, 19.699], [7.334, 3.28, 18.047], [1.756, 3.289, 22.351], [3.503, 5.951, 23.458], [5.167, 8.59, 20.18], [8.754, 1.852, 23.88], [7.007, 4.697, 21.872], [0.53, 7.778, 16.472], [5.701, 5.749, 19.457], [8.951, 2.779, 15.673], [8.34, 2.844, 13.026], [0.407, 9.907, 11.933], [8.705, 8.742, 20.182], [7.501, 4.833, 15.253], [9.767, 4.722, 16.143], [7.11, 8.08, 18.291], [7.455, 3.214, 14.534], [0.125, 3.891, 17.977], [1.862, 2.859, 16.162], [2.37, 1.759, 14.379], [2.972, 0.751, 18.051], [3.354, 10.082, 16.765], [8.771, 7.517, 18.654], [10.265, 8.574, 18.259], [5.131, 6.215, 16.637], [3.421, 3.863, 17.993], [6.229, 8.511, 15.142], [9.604, 10.176, 13.003], [8.566, 0.546, 18.849], [3.197, 4.9, 15.809], [4.261, 4.759, 12.395]]}, "structure_after_r2SCAN": {"cell_angstrom": [10.5, 10.5, 29.0], "elements": "Si O O O O Si Si O O O Si O Si O O Si Si O Si Si O O O O O O O Si O O Si O O O O O O O Si O Si Si O O Si O Si O O O O Si O O O O Si O O O Si O O Si O O Si O O Si Si Si O Hf Hf O O O O O O O O Hf O Hf O O O O O Hf O Hf O Hf O O O O O Hf Hf O O Hf Hf O O O O O Hf Hf O O O O Hf Hf O O O O Hf Hf O O O O Hf Hf O O Hf Hf O Hf Hf O O O Hf O O O Ge O O Gd O Ge O O Gd O Ge Ge O O O O O O Gd Gd", "tags": "0000010110110111001010101011001011000011011001010110110111100001101001002212221211111122212121211221211122121112221111221221121112222221122122111111111111111111111111", "positions_angstrom": [[2.89, 8.423, 5.69], [7.888, 6.806, 6.038], [8.286, 2.009, 7.016], [9.665, 8.575, 5.542], [4.387, 8.602, 5.114], [9.859, 10.415, 14.553], [6.776, 9.222, 8.571], [4.32, 3.612, 9.6], [10.489, 3.902, 12.131], [8.072, 8.752, 7.707], [3.241, 0.731, 11.239], [0.128, 5.623, 10.16], [1.938, 3.24, 6.757], [7.731, 10.508, 9.295], [8.462, 4.276, 10.529], [9.013, 5.649, 9.842], [1.843, 8.073, 8.231], [3.144, 2.26, 6.277], [7.125, 6.875, 11.743], [1.388, 6.0, 6.231], [6.075, 2.035, 10.614], [4.971, 0.527, 5.524], [4.219, 9.984, 11.001], [1.742, 9.541, 5.332], [5.864, 3.385, 13.03], [8.966, 5.626, 8.226], [8.306, 6.924, 10.547], [9.066, 3.206, 11.596], [0.643, 9.047, 7.689], [0.4, 2.81, 6.452], [9.255, 0.614, 9.671], [2.182, 4.626, 5.994], [3.857, 7.557, 11.461], [6.581, 2.232, 15.446], [7.006, 9.18, 5.279], [5.868, 2.868, 5.969], [1.496, 6.551, 7.763], [10.315, 5.756, 5.934], [2.235, 7.571, 11.34], [5.838, 8.439, 9.607], [8.16, 8.385, 6.113], [5.727, 1.958, 12.271], [6.262, 0.706, 13.097], [10.125, 0.452, 6.062], [8.85, 5.644, 6.602], [2.826, 1.456, 9.847], [0.329, 9.528, 6.152], [2.003, 8.057, 9.811], [4.987, 1.571, 8.028], [9.201, 1.822, 10.761], [1.925, 6.052, 11.879], [9.874, 1.693, 7.034], [10.203, 9.936, 10.3], [4.034, 1.788, 12.194], [2.157, 7.042, 5.254], [6.013, 5.852, 11.235], [5.079, 8.589, 11.044], [2.172, 3.84, 10.867], [7.733, 6.626, 13.192], [5.635, 9.435, 7.444], [4.702, 1.822, 6.435], [6.578, 3.609, 8.33], [3.113, 8.473, 7.306], [0.979, 4.856, 11.285], [1.846, 0.54, 12.064], [1.97, 3.516, 8.341], [2.797, 3.059, 9.616], [10.328, 1.296, 8.518], [8.047, 4.34, 6.138], [5.58, 2.644, 9.181], [7.188, 3.207, 6.86], [5.518, 9.542, 5.831], [3.751, 2.384, 21.856], [0.25, 0.913, 23.25], [3.962, 10.241, 19.58], [7.246, 2.383, 21.861], [5.495, 4.871, 23.626], [5.501, 7.312, 23.677], [4.449, 9.29, 17.731], [5.502, 10.12, 23.623], [9.081, 6.189, 19.401], [1.279, 8.481, 12.25], [0.856, 1.462, 18.974], [3.965, 4.954, 19.527], [8.465, 0.322, 15.284], [10.514, 4.797, 19.629], [0.247, 4.911, 21.669], [0.245, 7.635, 21.864], [0.255, 10.162, 21.665], [9.419, 6.853, 16.902], [2.003, 10.118, 23.62], [2.009, 2.772, 17.975], [3.748, 4.912, 21.671], [5.266, 7.451, 18.165], [0.248, 2.386, 21.863], [7.1, 10.174, 19.203], [3.019, 3.97, 13.822], [3.748, 7.632, 21.867], [8.996, 4.871, 23.625], [1.339, 6.167, 15.716], [7.253, 7.631, 21.858], [10.695, 10.25, 19.532], [8.084, 1.801, 17.003], [2.003, 3.994, 19.925], [2.002, 2.059, 23.673], [3.751, 0.913, 23.248], [6.396, 6.717, 14.778], [8.994, 7.315, 23.684], [6.663, 0.367, 17.188], [2.204, 9.157, 16.238], [9.062, 3.63, 20.097], [3.754, 10.157, 21.666], [7.249, 6.165, 23.253], [8.997, 3.501, 22.152], [5.564, 0.828, 19.663], [5.492, 3.621, 20.083], [0.63, 0.846, 14.8], [10.164, 8.853, 14.908], [7.247, 0.915, 23.252], [8.998, 8.751, 22.149], [6.33, 8.351, 12.008], [1.996, 4.867, 23.625], [9.002, 10.124, 23.617], [4.733, 6.104, 13.995], [6.369, 10.612, 15.071], [1.998, 8.748, 22.149], [4.187, 0.487, 15.226], [2.006, 9.414, 19.973], [3.508, 6.699, 18.772], [5.496, 2.064, 23.679], [5.497, 3.503, 22.151], [5.501, 8.749, 22.15], [1.992, 7.31, 23.679], [7.249, 10.161, 21.668], [0.244, 6.163, 23.255], [7.2, 4.453, 19.523], [7.568, 3.486, 17.887], [1.999, 3.501, 22.149], [3.745, 6.163, 23.256], [5.391, 8.794, 19.987], [8.996, 2.064, 23.678], [7.25, 4.909, 21.67], [0.653, 7.963, 16.268], [5.93, 5.931, 19.255], [9.036, 2.925, 15.537], [8.298, 2.891, 12.943], [0.407, 9.959, 11.888], [8.944, 8.95, 20.011], [7.561, 4.996, 15.136], [9.908, 4.877, 15.989], [7.298, 8.293, 18.158], [7.511, 3.36, 14.472], [0.34, 4.112, 17.83], [1.989, 3.032, 16.051], [2.46, 1.91, 14.262], [3.161, 0.955, 17.915], [3.464, 10.252, 16.637], [8.964, 7.734, 18.475], [10.471, 8.763, 18.071], [5.301, 6.407, 16.509], [3.623, 4.029, 17.829], [6.329, 8.677, 15.058], [9.608, 10.374, 12.912], [8.755, 0.734, 18.685], [3.331, 5.088, 15.687], [4.313, 4.923, 12.256]]}, "run_times": ["melt and quench of 2 cells with the learned potential PET-MAD, 64 runs (166 atoms): 2,104 to 4,694 s each on 4 vCPUs (AMD EPYC, Intel Xeon).", "r²SCAN relaxation in VASP, 128 runs (166 atoms): 551 to 18,823 s each on 16 vCPUs (AMD EPYC, Intel Xeon).", "HSE06 single point in VASP, 4 runs (166 atoms): 1,430 to 2,333 s each on 16 vCPUs (AMD EPYC, Intel Xeon)."]}